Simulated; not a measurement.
{"formula": "Mg14FeVO16", "space_group": "P4/mmm", "property": "magnetic ground state among collinear orders", "method": {"name": "r²SCAN+U (U = 2.5 eV on Fe and 1 eV on V)", "program": "dft", "known_error": "On oxides and halides with a U in our tests, it told rightly whether a magnet has a net moment or is an antiferromagnet in 158 of 184, missed measured ordered moments by 0.3 μB on average, and gave an order to 10 of 11 that really have none. Its competing phases and elements may have used any of our builds. Put on one zero, their energies agreed within 0.13 meV per atom in nine of ten, but about one magnetic run in fifty ended in another state."}, "notes": ["The moments are spins alone, and a site's is that within a sphere whose radius is about 0.4 of its atom's shortest bond.", "A label such as O5 counts that element's sites, in the structure's order.", "In our tests on oxides, the gap in r²SCAN with a U missed measured ones by 0.5 eV on average, and was about as often too wide as too narrow."], "caution": "Some of these results are doubtful; see the notes after them.", "values": {"magnetic_order": "antiferromagnetic", "kind_of_order_is_decided_in_this_method": true, "net_moment_μB_per_formula_unit": 0.0, "site_moments_μB": {"Fe": [3.43, -3.43], "V": [2.19, -2.19], "O5": [0.03, -0.03]}, "list_of_orders": [{"order": "the ground state's order (spins opposed in all of the Fe–Fe pairs at 4.22 Å, all of the V–V pairs at 4.22 Å and none of the Fe–V pairs at 5.98 Å)", "energy_meV_per_magnetic_atom": -38}, {"order": "spins opposed in all of the Fe–Fe pairs at 4.22 Å, all of the V–V pairs at 4.22 Å and half of the Fe–V pairs at 5.98 Å", "energy_meV_per_magnetic_atom": -38}, {"order": "spins opposed in all of the Fe–Fe pairs at 4.22 Å, all of the V–V pairs at 4.22 Å and all of the Fe–V pairs at 5.98 Å", "energy_meV_per_magnetic_atom": -38}, {"order": "parallel spins", "energy_meV_per_magnetic_atom": 0}, {"order": "Fe opposed to V (spins opposed in none of the Fe–Fe pairs at 4.22 Å, none of the V–V pairs at 4.22 Å and all of the Fe–V pairs at 5.98 Å)", "energy_meV_per_magnetic_atom": 0.2}]}, "structure": {"cell": {"a": 8.462, "c": 4.21}, "sites": [["Mg", "2e", 0, 0.5, 0.5], ["Mg", "4k", 0.2494, 0.2494, 0.5], ["Mg", "4l", 0.2526, 0, 0], ["Mg", "4n", 0.2494, 0.5, 0], ["Fe", "1b", 0, 0, 0.5], ["V", "1d", 0.5, 0.5, 0.5], ["O", "1a", 0, 0, 0], ["O", "1c", 0.5, 0.5, 0], ["O", "2f", 0, 0.5, 0], ["O", "4j", 0.2497, 0.2497, 0], ["O", "4m", 0.2556, 0, 0.5], ["O", "4o", 0.2459, 0.5, 0.5]], "relaxed_in": "r²SCAN+U (U = 2.5 eV on Fe and 1 eV on V)", "starting_structure": "a calculated one from the Materials Project"}, "ground_state": {"method": "r²SCAN+U", "program": "dft", "energy_above_hull_meV_per_atom": 30}, "notes_on_the_results": {"notes": ["By their coarse meshes of k-points, the list's energies can be several meV off.", "The lowest calculated mixture of competing phases rests on the fitted energy of Fe, with which that metal's compounds are usually off by 0.1 eV for each of its atoms, and seldom by over 0.3. Alloys and other metal-rich compounds of Fe are left out in r²SCAN+U, and one of them might lower the mixture.", "Spins are opposed in all of the Fe–Fe pairs at 4.21 Å and in all of the V–V pairs at 4.21 Å. The spins form alternating (001) layers, 4.2 Å apart. The pairs that O bridges at over 140° are Fe–O–Fe at 4.21 Å (180°), all opposed; and V–O–V at 4.21 Å (180°), all opposed.", "This is the lowest state found from nine collinear starts. The list's distances and energies, per Fe or V atom, are from rougher runs with fewer k-points, on the structure relaxed from parallel spins. With the two compared states relaxed and with the full k-points, this state lies 39 meV per Fe or V atom below parallel spins. The list leaves out further states, from −21 up.", "The electrons with a U may settle in several states, and this is the lowest that a search found in this cell."]}}